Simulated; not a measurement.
{"series": "Si3H8* + I* → SiH3SiH2SiH2* + HI* on tetragonal MoSi₂(112)", "what_changes": "the layer that covers the face", "about": "These values are gathered from the members' own records, and the series may have further members that aren't given here. A pair of members is compared in the methods that have both. The methods disagree on it if two put it in opposite orders, each by more than any stated margin, and it's otherwise too close to tell if one is within that margin. Signs are counted likewise. A percentage is null where the mean size is within the margin. Agreement between methods doesn't show that they're right.", "quantities": [{"quantity": "the top above the reactants, in eV", "methods_and_checks": ["Plane-wave PAW DFT. rev-vdW-DF2 made the structures and vibrations, from starts that learned potentials proposed, and r²SCAN+rVV10, optB88-vdW and RPBE are single points on those structures. optB88-vdW is close kin to rev-vdW-DF2, so their agreement shows little. RPBE has no dispersion, so it binds large fragments too weakly, to the slab and to each other. A star marks what is adsorbed. Energies are electronic, with no zero-point energy unless they say so. PET-MAD ran with D3 dispersion. A covered cell keeps its whole layer, and no barrier to getting through that is counted. Against 15 barriers of small molecules on Ru, Rh, Ir and NiAl, derived from measurements (three are those of functionals that match molecular beams, one of them RPBE), the mean absolute error was 0.41 eV (46% of the mean size) in rev-vdW-DF2, 0.50 (55%) in r²SCAN+rVV10, 0.35 (39%) in optB88-vdW and 0.16 (18%) in RPBE. On average rev-vdW-DF2 put the 7 from the gas 0.56 eV (77%) too low, the 5 splittings on the surface 0.29 eV (31%) too low and the 3 recombinations 0.28 eV (22%) too high. In rev-vdW-DF2, 29 differences between them of over 0.2 eV (0.87 on average) were 58% off, and 86% had the right sign. So rev-vdW-DF2 missed our pass mark (0.2 eV and 25%, with differences under 50% off and 85% right in sign). RPBE met it. Trends between faces are barely tested. No measured case had a halogen, a precursor or a large ligand, or was on Mo or a silicide. That check is of clean faces. Among spectators only two values were checked, water's binding among O on Ru and CO's barrier to burning among O on Rh (with 0.44 of a layer, against the measured 0.5), and the mean absolute error was 0.18 eV (20% of the mean size) in rev-vdW-DF2, 0.33 (37%) in r²SCAN+rVV10, 0.18 (21%) in optB88-vdW and 0.27 (30%) in RPBE. These are too few for a pass."], "members": [{"member": "none", "rev-vdW-DF2": 1.14, "r²SCAN+rVV10": 1.19, "optB88-vdW": 1.23, "RPBE": 1.31}, {"member": "I*, 7 in the cell, or 5.6 a nm²", "note": "Its own record lists doubts. ", "rev-vdW-DF2": 1.37, "r²SCAN+rVV10": 1.5, "optB88-vdW": 1.48, "RPBE": 1.89}], "agreement": {"margin": 0.05, "all methods but RPBE": {"on_each_member's_sign": {"agree": 2, "disagree": 0}, "on_each_pair's_order": {"agree": 1, "disagree": 0}}, "all methods": {"on_each_member's_sign": {"agree": 2, "disagree": 0}, "on_each_pair's_order": {"agree": 1, "disagree": 0}}, "r²SCAN+rVV10 against rev-vdW-DF2": {"on_each_member's_sign": {"agree": 2, "disagree": 0}, "on_each_pair's_order": {"agree": 1, "disagree": 0}, "mean_difference": 0.09, "mean_absolute_difference_as_percent_of_the_mean_size": 7.2, "mean_absolute_difference_in_changes_between_members_as_percent_of_their_mean_size": 34.8}, "optB88-vdW against rev-vdW-DF2": {"on_each_member's_sign": {"agree": 2, "disagree": 0}, "on_each_pair's_order": {"agree": 1, "disagree": 0}, "mean_difference": 0.1, "mean_absolute_difference_as_percent_of_the_mean_size": 8.0, "mean_absolute_difference_in_changes_between_members_as_percent_of_their_mean_size": 8.7}, "RPBE against rev-vdW-DF2": {"on_each_member's_sign": {"agree": 2, "disagree": 0}, "on_each_pair's_order": {"agree": 1, "disagree": 0}, "mean_difference": 0.345, "mean_absolute_difference_as_percent_of_the_mean_size": 27.5, "mean_absolute_difference_in_changes_between_members_as_percent_of_their_mean_size": 152.2}}}]}